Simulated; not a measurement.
{"formula": "NiV2O4(SeO3)2", "space_group": "P-1", "property": "orbital make-up of the electronic states", "method": {"name": "r²SCAN+U (U = 2.4 eV on Ni and 1 eV on V), with Löwdin's projections of the states", "program": "our DFT code", "known_error": "In our tests on eleven compounds of Cr to Ni, VASP's U, which acts on other orbitals than our DFT code's, gave the d states 1 to 9 points more of the valence edge, in one made the lowest empty state another band's, and moved the d states' centre up by up to 0.4 eV and the anion's p down by up to 0.6 in the five where those were compared, while another choice of orbitals often changes a share by 10 to 60% of itself."}, "notes": ["Our DFT code projects the states on free atoms' orbitals, made orthogonal by Löwdin's method, and our own script averages over energy, so counts and shares are approximate.", "A shell's centre is the mean energy of the middle 80% of its filled states, over all its element's atoms, and its marks are the means around their 10% and 90% points. Its count includes its share of the bonds, so a formally empty shell has one too.", "What a shell has below the lowest energy that is counted, as in the 2s bands of N, O and F, is left out, so its count can be short.", "Energies are from the valence-band top, and states are counted down to −12 eV. A shell may have gaps between its marks, so its centre is a mean and needn't be a level. Weight in a distant band can pull a mark far out, and the centre too.", "The U lowers the filled states of the shell that it acts on and raises the empty ones, so these figures depend on its size.", "The shares of the highest filled and the lowest empty state are means over any states that are degenerate with them. Those within 0.3 eV can differ, since a flatter band nearby can outweigh that state.", "The rest of the states lies in shells that aren't named, such as most elements' outer s, or in no orbital, as between the atoms. Most metals' empty p shells aren't projected on, so their neighbours' counts and shares take in part of that weight.", "These states are calculated without spin–orbit coupling, which would split Se 4p.", "The remaining notes are on the crystal's structure and ground state.", "In our tests on oxides of divalent Mn or Ni, the gap in r²SCAN with a U was mostly too narrow, by up to 1.8 eV.", "r²SCAN+U can choose the wrong magnetic order, or give one to a crystal that really has none."], "values": {"filled_shells": {"Ni 3d": {"electrons_per_atom": 8.1, "centre_eV": -2.49, "lower_mark_eV": -5.0, "upper_mark_eV": -0.8}, "V 3d": {"electrons_per_atom": 2.9, "centre_eV": -3.58, "lower_mark_eV": -5.9, "upper_mark_eV": -1.5}, "Se 4p": {"electrons_per_atom": 2.0, "centre_eV": -5.01, "lower_mark_eV": -6.7, "upper_mark_eV": -1.4}, "O 2p": {"electrons_per_atom": 4.8, "centre_eV": -2.92, "lower_mark_eV": -6.0, "upper_mark_eV": -0.8}}, "shares_within_0.3_eV_of_the_valence_band_top_percent": {"O 2p": 75, "Ni 3d": 10, "Se 4p": 6, "V 3d": 2, "the rest": 7}, "shares_within_0.3_eV_of_the_conduction_band_bottom_percent": {"V 3d": 70, "O 2p": 18, "Se 4p": 6, "Ni 3d": 2, "the rest": 4}, "shares_of_the_highest_filled_state_percent": {"O 2p": 73, "Ni 3d": 9, "Se 4p": 8, "the rest": 9}, "shares_of_the_lowest_empty_state_percent": {"V 3d": 67, "O 2p": 19, "Se 4p": 9, "the rest": 5}}, "structure": {"cell": {"a": 4.874, "b": 6.298, "c": 6.561, "alpha": 80.39, "beta": 68.73, "gamma": 73.39}, "sites": [["Ni", "1a", 0, 0, 0], ["V", "2i", 0.2878, 0.1129, 0.3653], ["Se", "2i", 0.4057, 0.6208, 0.2468], ["O", "2i", 0.169, 0.8191, 0.4408], ["O", "2i", 0.2208, 0.1429, 0.135], ["O", "2i", 0.2177, 0.6774, 0.0697], ["O", "2i", 0.2942, 0.3933, 0.4084], ["O", "2i", 0.3357, 0.0163, 0.702]], "relaxed_in": "r²SCAN+U (U = 2.4 eV on Ni and 1 eV on V)", "starting_structure": "a calculated one from the Open Quantum Materials Database"}, "ground_state": {"method": "r²SCAN+U", "program": "our DFT code", "energy_above_hull_meV_per_atom": 0, "magnetic_order": "antiferromagnetic"}, "run_times": {"this_property": ["Our DFT code, r²SCAN+U single point with density of states (30 atoms, 45 k-points, 588-point k-mesh for the density of states, spin-polarised): 2.3 min on 16 vCPUs (AMD EPYC)."]}}